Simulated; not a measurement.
{"material": "amorphous Si₇₆H₂₄ at 2.240 g/cm³", "family": "covalent amorphous films", "design": {"base": "Si", "second": "H", "second_percent": 24, "third": null, "third_percent": 0, "fourth": null, "fourth_percent": 0, "packing": 101}, "nominal_atomic_percent": {"H": 24.0, "Si": 76.0}, "method": "One cell of this glass, which learned potentials quenched from the melt and DFT then relaxed. One cell's values scatter about the glass's. Springs hindered gas molecules from forming while it was hot, and where there is Si they also hinder any O from bonding to C or H. The density is an input. So fast a quench leaves far more dangling bonds than a real film has, and the composition may really crystallise or unmix. VASP then calculated the cells in r²SCAN+rVV10 at one k-point, without spin. A cell counts as relaxed if no force is over 0.15 eV/Å. A learned potential proposes how the ions follow a strain or a field, and directions in which it slides are pinned. That can leave one cell's modulus a fifth too high. The moduli are Voigt's averages, an upper bound. Neighbours are counted within 0.4 Å of the sum of their covalent radii but not across four-membered rings, and their means are over the atoms other than hydrogen. The mean bond length averages each kind of bond's median, and leaves out bonds to hydrogen. The formation energy is from the elements' crystals and molecules, whose runs had their own cutoff and k-meshes, with no correction. The electrons' responses are plain r²SCAN's. The spectrum is of independent electrons on a finer mesh, with the empty bands raised by HSE06's shift. The index is at 633 nm, from ε∞ in a finite field, with that spectrum's dispersion. A defect's absorption can pull a cell's index below √ε∞.", "check_against_measurements": {"summary": "Against measurements on deposited films, at their measured densities, this method's mean error, and its root-mean-square error in a change, were: Young's modulus 15% high and 31% (9 cases, and 4 with no value); index 31% high and 76% (10 cases, and 7 with no value); dielectric constant κ 4% low and 23% (13 cases, and 1 with no value). Over amorphous materials of all sorts, they were 1% high and 2% for 50 bond lengths, and 1% high and 13% for 53 coordination numbers. The index did no better than predicting no change. No formation energy or thermal conductivity was compared.", "properties": {"Young's modulus": {"bar": "missed, with an error in a change of 31%, against a bar of 22% and 143% for predicting no change", "least_change_taken_as_resolved": "37%"}, "dielectric constant κ": {"bar": "missed, with an error in a change of 23%, against a bar of 15% and 40% for predicting no change", "least_change_taken_as_resolved": "27%"}, "mean bond length": {"bar": "missed, with an error in a change of 2.7% among films, against a bar of 2% and 22% for predicting no change", "least_change_taken_as_resolved": "4%"}, "mean coordination number": {"bar": "missed, with an error in a change of 13% (15% among films), against a bar of 10% and 69% for predicting no change", "least_change_taken_as_resolved": "17%"}}, "failed": {"refractive index": "an error in a change of 76%, against a bar of 3.5% and 18% for predicting no change"}}, "atoms_in_the_cell": {"H": 28, "Si": 90}, "density_g_per_cm3": 2.24, "youngs_modulus_gpa": 88.634, "mean_coordination": 4.011, "mean_bond_length_angstrom": 2.326, "formation_energy_ev_per_atom": 0.237, "pressure_gpa": 4.125, "bulk_modulus_gpa": 62.209, "shear_modulus_gpa": 35.102, "failures": [], "structure_from_the_learned_potential": {"cubic_cell_side_angstrom": 12.374, "positions_angstrom": {"H": [[9.18, 9.457, 0.225], [0.037, 2.817, 1.141], [11.962, 8.276, 11.847], [10.798, 7.854, 4.296], [11.139, 4.754, 11.631], [11.532, 11.944, 4.578], [11.364, 0.849, 11.565], [5.829, 1.755, 1.151], [8.859, 3.544, 10.704], [3.694, 4.681, 0.88], [10.55, 2.046, 9.794], [5.961, 9.313, 0.186], [10.644, 5.432, 3.601], [9.482, 11.464, 1.295], [11.102, 9.78, 0.862], [9.441, 11.583, 3.512], [9.508, 1.519, 11.603], [1.213, 1.302, 2.525], [0.475, 3.368, 11.217], [12.266, 11.535, 1.933], [3.701, 2.399, 1.316], [9.1, 6.762, 1.926], [10.766, 1.807, 1.297], [1.647, 11.358, 2.993], [9.374, 8.375, 2.676], [3.732, 7.635, 1.664], [10.973, 9.959, 3.191], [11.577, 7.088, 1.164]], "Si": [[11.621, 4.621, 8.55], [1.603, 1.481, 8.63], [0.13, 7.407, 10.78], [7.884, 4.836, 8.034], [1.666, 12.114, 10.221], [9.705, 8.655, 8.15], [7.795, 7.309, 5.436], [7.849, 4.578, 10.299], [1.036, 4.096, 4.331], [0.348, 7.606, 1.962], [1.552, 10.395, 8.57], [10.663, 10.483, 9.96], [6.779, 2.654, 0.428], [5.039, 6.002, 9.138], [8.753, 9.984, 11.272], [7.575, 8.312, 10.217], [5.393, 9.735, 4.71], [1.559, 5.893, 2.899], [11.211, 5.847, 6.636], [2.999, 5.001, 9.676], [8.873, 6.467, 11.024], [3.168, 9.301, 4.595], [5.915, 4.384, 11.55], [4.765, 3.201, 3.95], [4.108, 3.281, 10.72], [2.275, 5.134, 0.837], [10.411, 11.681, 8.002], [4.321, 3.241, 6.271], [1.081, 3.233, 0.184], [3.37, 9.139, 9.216], [11.994, 11.914, 11.238], [5.068, 1.659, 9.338], [8.449, 5.907, 0.915], [8.542, 2.736, 7.566], [7.058, 3.567, 3.991], [5.682, 8.189, 11.605], [6.453, 5.508, 5.127], [2.445, 6.587, 6.659], [7.686, 12.237, 5.73], [6.166, 8.561, 6.557], [8.052, 1.369, 11.36], [5.217, 12.102, 10.64], [12.003, 0.941, 7.436], [6.209, 6.296, 0.428], [1.144, 1.814, 3.921], [7.212, 11.645, 11.816], [7.292, 9.662, 8.299], [1.409, 3.823, 8.489], [5.05, 7.131, 2.156], [9.021, 10.635, 4.749], [2.844, 7.014, 4.456], [9.663, 2.009, 2.268], [12.293, 10.653, 0.739], [6.309, 9.072, 2.703], [8.331, 8.706, 3.665], [5.726, 4.828, 7.244], [11.781, 0.935, 5.119], [2.165, 10.811, 6.212], [9.131, 6.617, 7.158], [10.524, 10.022, 6.412], [10.993, 5.721, 10.504], [6.52, 11.188, 1.639], [4.58, 5.635, 3.834], [8.071, 11.9, 7.994], [3.608, 1.335, 7.429], [3.324, 8.429, 11.436], [3.05, 2.066, 0.024], [5.167, 10.541, 8.949], [4.245, 0.906, 3.653], [8.6, 12.245, 2.205], [3.346, 12.196, 11.972], [5.53, 11.986, 5.1], [7.366, 1.467, 9.098], [12.148, 8.799, 8.97], [2.185, 6.453, 11.302], [4.266, 7.61, 7.697], [4.241, 11.845, 1.791], [2.69, 10.354, 2.622], [10.668, 2.548, 8.397], [11.766, 8.805, 3.673], [8.181, 2.093, 5.396], [1.767, 9.183, 0.835], [2.229, 4.303, 6.37], [10.216, 2.44, 4.471], [0.378, 7.591, 6.978], [4.345, 11.571, 7.046], [0.278, 9.49, 5.661], [8.173, 3.737, 1.888], [2.578, 0.623, 5.266], [11.174, 4.561, 4.688]]}}, "structure_relaxed_by_dft": {"cubic_cell_side_angstrom": 12.374, "positions_angstrom": {"H": [[9.176, 9.511, 0.221], [12.245, 2.913, 0.957], [12.09, 8.448, 11.678], [10.887, 7.876, 4.305], [11.102, 4.826, 11.685], [11.535, 11.905, 4.665], [11.107, 0.482, 11.388], [5.816, 1.783, 1.231], [8.937, 3.58, 10.771], [3.687, 4.637, 0.858], [10.683, 2.04, 9.847], [5.904, 9.338, 0.218], [10.538, 5.362, 3.604], [9.361, 11.346, 1.438], [11.111, 9.678, 0.863], [9.576, 11.62, 3.588], [9.5, 1.498, 11.721], [0.936, 1.339, 2.348], [0.492, 3.509, 11.068], [12.283, 11.585, 1.717], [3.57, 2.397, 1.306], [9.037, 6.777, 2.046], [10.758, 1.649, 1.395], [1.529, 11.297, 3.044], [9.431, 8.392, 2.724], [3.751, 7.621, 1.659], [11.049, 9.997, 3.126], [11.601, 7.086, 1.037]], "Si": [[11.637, 4.664, 8.587], [1.646, 1.523, 8.65], [0.186, 7.419, 10.715], [7.948, 4.877, 8.103], [1.585, 12.089, 10.166], [10.111, 8.764, 8.203], [7.883, 7.358, 5.527], [7.897, 4.587, 10.365], [0.978, 4.061, 4.316], [0.362, 7.558, 1.89], [1.561, 10.376, 8.501], [10.273, 10.461, 9.849], [6.748, 2.682, 0.476], [5.077, 6.051, 9.139], [8.544, 10.022, 11.34], [7.483, 8.308, 10.221], [5.411, 9.733, 4.713], [1.539, 5.842, 2.89], [11.208, 5.839, 6.633], [3.042, 5.031, 9.632], [8.863, 6.525, 11.086], [3.189, 9.26, 4.579], [5.912, 4.376, 11.544], [4.815, 3.206, 3.992], [4.103, 3.289, 10.705], [2.271, 5.113, 0.823], [10.437, 11.778, 7.935], [4.388, 3.226, 6.324], [0.999, 3.292, 0.073], [3.369, 9.13, 9.154], [11.89, 11.627, 11.055], [5.106, 1.643, 9.38], [8.448, 5.95, 0.967], [8.587, 2.752, 7.649], [7.105, 3.588, 4.043], [5.652, 8.211, 11.625], [6.546, 5.546, 5.188], [2.586, 6.479, 6.565], [7.63, 12.226, 5.765], [6.189, 8.597, 6.565], [8.045, 1.371, 11.447], [5.161, 12.107, 10.7], [12.076, 1.021, 7.426], [6.202, 6.289, 0.4], [1.071, 1.803, 3.76], [7.108, 11.691, 11.944], [7.205, 9.703, 8.339], [1.424, 3.86, 8.488], [5.075, 7.102, 2.144], [9.024, 10.685, 4.746], [2.901, 6.967, 4.375], [9.643, 1.949, 2.334], [12.295, 10.551, 0.642], [6.324, 9.019, 2.719], [8.362, 8.718, 3.693], [5.792, 4.837, 7.291], [11.811, 0.928, 5.116], [2.179, 10.883, 6.162], [9.209, 6.731, 7.32], [10.65, 10.118, 6.365], [10.984, 5.783, 10.542], [6.383, 11.166, 1.734], [4.684, 5.638, 3.843], [8.087, 11.893, 8.021], [3.649, 1.355, 7.469], [3.315, 8.421, 11.391], [2.958, 2.092, 12.353], [5.143, 10.577, 8.983], [4.174, 0.936, 3.648], [8.488, 12.202, 2.299], [3.235, 12.206, 11.947], [5.492, 11.981, 5.043], [7.405, 1.458, 9.169], [0.049, 8.564, 8.72], [2.203, 6.427, 11.295], [4.293, 7.613, 7.652], [4.129, 11.876, 1.794], [2.625, 10.357, 2.647], [10.723, 2.572, 8.448], [11.816, 8.815, 3.591], [8.139, 2.096, 5.489], [1.81, 9.15, 0.831], [2.247, 4.207, 6.33], [10.176, 2.372, 4.551], [0.545, 7.443, 6.788], [4.363, 11.605, 7.045], [0.376, 9.428, 5.58], [8.197, 3.734, 1.916], [2.492, 0.774, 5.24], [11.098, 4.521, 4.711]]}}, "run_times": ["melt and quenches on learned NEPs in LAMMPS, and an anneal on PET-MAD-S 1.6, 6 runs (117 to 123 atoms): 2,938 to 3,148 s each on 4 vCPUs (Intel Xeon).", "r²SCAN+rVV10 relaxation in VASP, 6 runs (117 to 123 atoms): 213 to 451 s each on 16 vCPUs (AMD EPYC, Intel Xeon).", "r²SCAN response to a field in VASP (117 atoms): 637 s on 16 vCPUs (Intel Xeon).", "r²SCAN+rVV10 force constants in VASP (117 atoms): 491 s on 16 vCPUs (AMD EPYC).", "r²SCAN+rVV10 elastic constants in VASP, 6 runs (117 to 123 atoms): 428 to 1,049 s each on 16 vCPUs (AMD EPYC, Intel Xeon).", "HSE06 levels in VASP, 4 runs (117 atoms): 42 to 73 s each on 16 vCPUs (AMD EPYC, Intel Xeon).", "r²SCAN optical spectrum in VASP, 4 runs (117 atoms): 199 to 237 s each on 16 vCPUs (AMD EPYC, Intel Xeon).", "r²SCAN response to a field in VASP, with no result, 3 runs: 33 to 46 s each on 16 vCPUs (AMD EPYC, Intel Xeon)."]}